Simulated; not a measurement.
{"formula": "TlAg2SnCl8", "space_group": "P-1", "property": "relaxed structure and formation energy", "method": {"name": "r²SCAN+rVV10", "program": "our DFT code"}, "notes": ["A learned potential took the relaxation's first steps, and DFT finished it. No distortion of lower symmetry was looked for, except any that an order of spins or orbitals brings, so the crystal may be unstable against one.", "The values with spin–orbit coupling rest on a further run, with no atom moved. All the others leave it out. In our tests on six compounds, our DFT code and VASP differed by 0.01 eV per atom on average in the coupling's effect on the formation energy.", "The hull is built from a list of measured and predicted phases of these elements, in the same method. Most of those were relaxed by a learned potential and then loosely by DFT, which in a few left the potential's cell as it was.", "In our tests the cohesive energies of 22 transition metals missed by 0.4 eV per atom on average, and a compound carries its elements' errors in proportion.", "Without spin–orbit coupling, which lowers free atoms of Tl, Pb, Bi and Po, the cohesive energy is too high.", "The states at the Fermi level are averaged over about 0.1 eV.", "A label such as Cl1 counts that element's sites, in the structure's order.", "The formation energy is relative to hcp Tl, fcc Ag, grey Sn and Cl₂ molecules.", "Our list of phases has no other structure of this formula, so none was compared."], "caution": "Some of these results are doubtful; see the notes after them.", "values": {"formation_energy_eV_per_atom": -0.943, "energy_above_hull_meV_per_atom": 71, "cohesive_energy_eV_per_atom": 2.83, "band_gap_eV": 0.0, "states_at_fermi_level_per_eV_per_atom": 0.2, "unenhanced_sommerfeld_coefficient_mJ_per_K2_per_mol_of_atoms": 0.47, "density_g_per_cm3": 4.41, "volume_Å3_per_atom": 25.82, "magnetic_order": "none", "formation_energy_with_spin_orbit_eV_per_atom": -0.928, "band_gap_with_spin_orbit_eV": 0.0, "states_at_fermi_level_with_spin_orbit_per_eV_per_atom": 0.2, "dimensions_of_bonding": 3, "is_polar": false, "nearest_neighbours_Å": {"Sn–Cl": 2.46, "Ag–Cl": 2.56, "Tl–Cl": 2.69}, "neighbours": {"Tl": "6 Cl (2 at 2.69, 2 at 2.97 and 2 at 3.00 Å)", "Ag": "6 Cl (5 at 2.56 to 2.81 and 1 at 3.23 Å) [AgCl₆ octahedron, uneven bonds, angles 72 to 121°; 1 more Cl at 3.85 Å]", "Sn": "6 Cl at 2.46 Å [SnCl₆ octahedron]", "Cl1 and Cl2": "1 Sn at 2.46 Å, 1 Ag at 2.80 to 2.81 Å and 1 Tl at 2.97 to 3.00 Å", "Cl3": "1 Sn at 2.46 Å and 2 Ag at 2.56 and 3.23 Å", "Cl4": "2 Ag at 2.59 Å and 1 Tl at 2.69 Å"}, "lowest_mixture_of_other_formulas": [{"formula": "Ag2SnCl6", "space_group": "Pnnm", "share_of_atoms": 0.525, "formation_energy_eV_per_atom": -0.984, "structure_is_from": "OQMD"}, {"formula": "Tl2SnCl6", "space_group": "Fm-3m", "share_of_atoms": 0.225, "formation_energy_eV_per_atom": -1.31, "structure_is_from": "the Materials Project"}, {"formula": "TlCl3", "space_group": "C2/m", "share_of_atoms": 0.133, "formation_energy_eV_per_atom": -0.939, "structure_is_from": "the Materials Project"}, {"formula": "Ag3Cl4", "space_group": "P-1", "share_of_atoms": 0.117, "formation_energy_eV_per_atom": -0.66, "structure_is_by_analogy": true}], "energy_above_that_mixture_meV_per_atom": 71}, "structure": {"cell": {"a": 6, "b": 6.25, "c": 8.299, "alpha": 93.66, "beta": 93.6, "gamma": 91.41}, "sites": [["Tl", "1a", 0, 0, 0], ["Ag", "2i", 0.4346, 0.4597, 0.7585], ["Sn", "1b", 0, 0, 0.5], ["Cl", "2i", 0.2038, 0.8076, 0.2897], ["Cl", "2i", 0.2534, 0.8623, 0.7119], ["Cl", "2i", 0.2482, 0.3163, 0.4864], ["Cl", "2i", 0.2979, 0.3314, 0.0271]], "relaxed_in": "r²SCAN+rVV10", "before_relaxation": {"source": "a calculated one from the Alexandria database", "space_group": "P-1", "cell": {"a": 6.393, "b": 6.532, "c": 8.476, "alpha": 95.87, "beta": 96.1, "gamma": 92.63}, "sites": [["Tl", "1a", 0, 0, 0], ["Ag", "2i", 0.4404, 0.4446, 0.7726], ["Sn", "1b", 0, 0, 0.5], ["Cl", "2i", 0.1853, 0.8093, 0.2923], ["Cl", "2i", 0.2277, 0.8549, 0.7114], ["Cl", "2i", 0.2572, 0.3022, 0.5057], ["Cl", "2i", 0.3069, 0.3271, 0.0315]]}}, "notes_on_the_results": {"notes": ["Through its 6 Cl, Tl shares edges with 2 Sn, and corners with 8 Ag. Through its 6 Cl, Ag shares edges with 2 Ag, and corners with 4 Tl and 4 Sn. Through its 6 Cl, Sn shares edges with 2 Tl, and corners with 8 Ag.", "The crystal's strongest bonds, judged by their lengths, formed layers before its relaxation, and now form a three-dimensional network. A bond that joins them, Ag–Cl, has shortened from 3.13 to 2.81 Å.", "No lower state came from starting with parallel or opposed spins.", "Its Fermi level lies about 0.4 eV below a gap of about 1.0 eV, with 1 hole between them for every 12 atoms.", "In our runs, under 1% of the halogen-rich crystals that began from a measured structure were metals without moments. So the real crystal may distort, split its valences or take moments, and have a gap, though HSE06 seldom opened one in such a metal's own structure."], "on_the_method": {"known_error": "On compounds with a large volume per atom in our tests, it missed measured formation enthalpies by 0.06 eV per atom and volumes by 1.7% on average. Its competing phases and elements may have used any of our builds. Put on one zero, their energies agreed within 0.13 meV per atom in nine of ten, but about one magnetic run in fifty ended in another state."}}, "run_times": {"relaxation_and_ground_state": ["The learned potential PET-MAD, first guess at the structure, which DFT may not use (12 atoms): 11 s on 4 vCPUs (AMD EPYC).", "Our DFT code, r²SCAN+rVV10 single point, 12 runs: from 4 s (12 atoms, 96 k-points, light settings) to 28 s (24 atoms, 48 k-points, spin-polarised, light settings) on 16 vCPUs, summing to 2.7 min.", "Our DFT code, r²SCAN+rVV10 relaxation (12 atoms, 126 k-points, 7 steps): 34 s on 16 vCPUs (Intel Xeon).", "Our DFT code, r²SCAN+rVV10 single point with band energies (12 atoms, 160 k-points, bands at 370 k-points): 33 s on 16 vCPUs (Intel Xeon).", "Our DFT code, r²SCAN+rVV10 single point with density of states (12 atoms, 64 k-points, 512-point k-mesh for the density of states): 7 s on 16 vCPUs (AMD EPYC).", "Our DFT code, r²SCAN+rVV10+SOC single point with density of states (12 atoms, 64 k-points, 512-point k-mesh for the density of states): 31 s on 16 vCPUs (AMD EPYC).", "Together these used 72 vCPU-minutes."]}}